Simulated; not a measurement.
{"formula": "Sr2LaGaO5", "space_group": "Fmmm", "property": "effective masses", "method": {"name": "r²SCAN without spin–orbit coupling or phonons, as the bare bands' conductivity masses, averaged over each edge's carriers at 300 K", "program": "The DFT code and BoltzTraP2 26.3.1", "known_error": "In our tests against HSE06 with spin–orbit coupling, r²SCAN's mean masses were 8% off for the electrons of 12 semiconductors and 13% off for the holes of nine, which were mostly too light."}, "notes": ["A carrier's mass is the harmonic mean over directions.", "The distance to the next band is the least at one k-point, among the states within 0.1 eV of the edge.", "Coordinates of k are in the reciprocal axes of the conventional cell.", "The remaining notes are on the crystal's structure and ground state.", "The gap in r²SCAN is typically 20 to 30% too narrow, by our tests."], "structure": {"cell": {"a": 9.583, "b": 9.702, "c": 11.353}, "sites": [["Sr", "8f", 0.25, 0.25, 0.25], ["Sr", "8g", 0.1734, 0, 0], ["La", "8h", 0, 0.3208, 0], ["Ga", "8i", 0, 0, 0.2486], ["O", "8e", 0.25, 0.25, 0], ["O", "16m", 0, 0.1474, 0.1463], ["O", "16n", 0.1429, 0, 0.356]], "relaxed_in": "r²SCAN", "starting_structure": "a calculated one from the Materials Project"}, "values": {"electron_mass_mₑ": 2.3, "electron_masses_by_direction_mₑ": {"along b": 1.4, "along c": 2.0, "along a": 7.2}, "electron_density_of_states_mass_mₑ": 2.5, "effective_density_of_conduction_states_at_300_K_per_cm3": 9.7e+19, "conduction_bottom_at": "zone-boundary point k = (0, 0, 1)", "distance_to_the_next_conduction_band_eV": 0.66, "hole_mass_mₑ": 1.1, "hole_masses_by_direction_mₑ": {"along a": 0.42, "along b": 4.0, "along c": 9.4}, "hole_density_of_states_mass_mₑ": 2.2, "effective_density_of_valence_states_at_300_K_per_cm3": 8.3e+19, "valence_top_at": "Γ", "distance_to_the_next_valence_band_eV": 0.09}, "ground_state": {"method": "r²SCAN", "program": "dft", "energy_above_hull_meV_per_atom": 4, "magnetic_order": "none"}, "run_times": {"this_property": ["r²SCAN single point with band energies, 6 runs (18 atoms, 32 k-points): from 9 s (bands at 46 k-points) to 29 s (bands at 320 k-points) on 16 vCPUs (AMD EPYC), summing to 2.0 min.", "BoltzTraP2, band interpolation and Boltzmann transport (18 atoms, 5 bands, 677 irreducible k-points): 25 s on 4 vCPUs (AMD EPYC).", "Together these used 34 vCPU-minutes."]}}